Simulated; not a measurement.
{"formula": "PbAl12O19", "space_group": "P6_3/mmc", "property": "phonon spectrum", "method": {"name": "harmonic phonons by finite displacements in r²SCAN", "program": "Our DFT code for the forces and phonopy 4.13 for the interpolation, with our own scripts for the force constants and sums", "known_error": "In our tests of r²SCAN, 11 of 136 crystals with a measured structure had an imaginary mode, and in 7 crystals whose lowest mode was at 20i to 73i cm⁻¹, VASP's lay within 9 cm⁻¹ of it."}, "notes": ["The force constants are from frozen waves at 4 distinct wavevectors, on a superlattice that is at least 11 Å across.", "The LO–TO splitting is from Born charges and ε∞ found by perturbation theory in our DFT code with r²SCAN.", "The optical frequencies at Γ are without the shift of the longitudinal modes.", "The zone's boundary is listed only where a wave doubles the cell.", "The dispersion's lines are in the reciprocal axes of the conventional cell, and run from Γ up to the wave that doubles the primitive cell. A point with * is interpolated, which is least sure for the lowest branches, and can make a real mode imaginary. At ζ = 0 the longitudinal modes have their shift for that direction. A mode with * that lies below the lowest calculated one may be the interpolation's own error. Only the lowest and the highest modes are listed, and … stands for the rest.", "A negative frequency is an imaginary one.", "The vibrations are calculated without spin–orbit coupling, which can shift them with such heavy atoms.", "The remaining notes are on the crystal's structure and ground state.", "The gap in r²SCAN is typically 20 to 30% too narrow, by our tests.", "With spin–orbit coupling a gap in r²SCAN is usually too narrow, so it needn't be nearer the real one than the gap without."], "caution": "Some of these results are doubtful; see the notes after them.", "structure": {"cell": {"a": 5.579, "c": 21.957}, "sites": [["Pb", "2c", "1/3", "2/3", 0.25], ["Al", "2a", 0, 0, 0], ["Al", "2b", 0, 0, 0.25], ["Al", "4f", "1/3", "2/3", 0.5285], ["Al", "4f", "1/3", "2/3", 0.6904], ["Al", "12k", 0.168, 0.336, 0.1085], ["O", "4e", 0, 0, 0.1494], ["O", "4f", "1/3", "2/3", 0.0541], ["O", "6h", 0.8179, 0.6358, 0.25], ["O", "12k", 0.1547, 0.3094, 0.5519], ["O", "12k", 0.4986, 0.9972, 0.1474]], "relaxed_in": "r²SCAN", "starting_structure": "a calculated one from the Materials Cloud three-dimensional crystals database, as copied in the data set Massive Atomic Diversity"}, "values": {"has_imaginary_modes": true, "most_imaginary_frequency_cm-1": -129, "most_imaginary_at": "M", "highest_frequency_cm-1": 897, "optical_frequencies_at_gamma_cm-1": [-116, -91, 46, 46, 56, 56, 75, 75, 91, 101, 103, 103, 138, 142, 142, 193, 193, 206, 208, 217, 229, 229, 231, 231, 241, 245, 254, 254, 269, 270, 276, 279, 279, 287, 287, 287, 287, 289, 289, 314, 314, 315, 320, 320, 321, 321, 324, 324, 334, 334, 335, 335, 335, 335, 337, 337, 340, 340, 343, 344, 344, 346, 346, 347, 356, 356, 370, 370, 376, 376, 382, 386, 386, 390, 390, 394, 394, 418, 418, 418, 418, 426, 426, 429, 429, 434, 434, 435, 437, 437, 446, 452, 459, 459, 459, 459, 467, 487, 487, 495, 515, 515, 523, 523, 524, 524, 527, 527, 527, 541, 552, 552, 553, 553, 553, 564, 565, 566, 586, 586, 586, 586, 588, 588, 589, 589, 609, 609, 610, 610, 617, 619, 619, 622, 622, 632, 632, 632, 632, 638, 639, 658, 658, 669, 676, 676, 676, 677, 677, 681, 681, 682, 682, 683, 683, 683, 683, 690, 690, 690, 690, 692, 694, 723, 723, 727, 727, 729, 729, 733, 734, 734, 758, 758, 762, 762, 763, 763, 779, 779, 799, 801, 810, 815, 833, 839, 858, 864, 882], "highest_longitudinal_frequency_at_gamma_cm-1": 892, "frequencies_at_zone_boundary_cm-1": {"M": [-129, -120, 46, 46, 57, 57, 85, 85, 174, 179, 183, 183, 189, 202, 206, 208, 218, 219, 222, 223, 231, 236, 239, 240, 241, 252, 259, 259, 272, 275, 282, 283, 289, 294, 299, 301, 310, 311, 312, 313, 314, 317, 319, 324, 327, 328, 329, 331, 333, 336, 343, 346, 351, 352, 355, 356, 358, 359, 360, 362, 363, 365, 369, 369, 371, 376, 379, 382, 382, 383, 387, 392, 392, 395, 396, 400, 410, 412, 420, 420, 421, 421, 424, 428, 429, 432, 432, 436, 440, 440, 442, 448, 449, 457, 459, 460, 463, 464, 464, 466, 470, 478, 482, 483, 483, 485, 487, 496, 497, 500, 507, 509, 513, 520, 522, 533, 537, 538, 538, 539, 539, 555, 556, 564, 566, 576, 576, 577, 591, 593, 594, 597, 597, 602, 606, 606, 607, 613, 617, 618, 632, 635, 636, 637, 652, 652, 655, 657, 658, 659, 669, 670, 674, 677, 684, 684, 689, 690, 691, 693, 696, 701, 703, 708, 712, 713, 720, 720, 720, 728, 732, 741, 746, 750, 753, 754, 760, 760, 778, 783, 785, 788, 803, 805, 821, 822, 836, 840, 871, 875, 895, 897], "L": [-124, -124, 46, 46, 57, 57, 85, 85, 177, 177, 181, 181, 198, 198, 204, 204, 220, 220, 226, 226, 228, 228, 241, 241, 244, 244, 259, 259, 276, 276, 280, 280, 293, 293, 301, 301, 312, 312, 313, 313, 315, 315, 323, 323, 326, 326, 331, 331, 332, 332, 345, 345, 348, 348, 355, 355, 357, 357, 362, 362, 364, 364, 370, 370, 377, 377, 382, 382, 382, 382, 389, 389, 395, 395, 399, 399, 405, 405, 420, 420, 423, 423, 427, 427, 431, 431, 433, 433, 438, 438, 448, 448, 450, 450, 459, 459, 466, 466, 469, 469, 473, 473, 478, 478, 483, 483, 495, 495, 496, 496, 508, 508, 518, 518, 528, 528, 537, 537, 537, 537, 550, 550, 555, 555, 569, 569, 586, 586, 592, 592, 594, 594, 596, 596, 606, 606, 611, 611, 618, 618, 633, 633, 637, 637, 652, 652, 656, 656, 658, 658, 669, 669, 676, 676, 684, 684, 690, 690, 691, 691, 700, 700, 704, 704, 713, 713, 720, 720, 723, 723, 737, 737, 749, 749, 752, 752, 760, 760, 780, 780, 787, 787, 804, 804, 822, 822, 837, 837, 873, 873, 896, 896], "A": [-86, -86, 34, 34, 34, 34, 60, 60, 60, 60, 65, 65, 125, 125, 125, 125, 142, 142, 207, 207, 207, 207, 207, 207, 243, 243, 245, 245, 247, 247, 247, 247, 269, 269, 282, 282, 282, 282, 289, 289, 289, 289, 310, 310, 320, 320, 320, 320, 328, 328, 328, 328, 335, 335, 337, 337, 337, 337, 342, 342, 344, 344, 344, 344, 350, 350, 350, 350, 366, 366, 373, 373, 373, 373, 388, 388, 388, 388, 394, 394, 418, 418, 418, 418, 428, 428, 428, 428, 434, 434, 442, 442, 442, 442, 452, 452, 476, 476, 477, 477, 477, 477, 518, 518, 518, 518, 527, 527, 527, 527, 535, 535, 552, 552, 552, 552, 555, 555, 565, 565, 586, 586, 586, 586, 589, 589, 589, 589, 609, 609, 609, 609, 620, 620, 620, 620, 620, 620, 632, 632, 632, 632, 638, 638, 658, 658, 673, 673, 676, 676, 676, 676, 681, 681, 681, 681, 683, 683, 683, 683, 690, 690, 690, 690, 696, 696, 725, 725, 725, 725, 732, 732, 732, 732, 758, 758, 762, 762, 762, 762, 779, 779, 800, 800, 813, 813, 836, 836, 861, 861, 881, 881]}, "dispersion_cm-1": {"(ζ, 0, 0)": {"ζ = 0": [-116, -91, 0, 0, 0, 46, 46, 56, 75, 75, 78, 91, 101, 103, 103, 138, 142, 142, 193, 194, 206, "…", 839, 858, 864, 882, 892], "ζ = 1/4*": [-125, -115, 45, 46, 58, 68, 75, 78, 103, 111, 123, 135, 141, 164, 173, "…", 840, 861, 864, 884, 892], "ζ = 1/2": [-129, -120, 46, 47, 57, 57, 85, 85, 174, 179, 183, 183, 189, 202, 206, 207, "…", 840, 871, 875, 895, 897]}, "(ζ, ζ, 0)": {"ζ = 0": [-116, -91, 0, 0, 0, 46, 46, 56, 75, 75, 78, 91, 101, 103, 103, 138, 142, 142, 193, 194, 206, "…", 839, 858, 864, 882, 892], "ζ = 1/3*": [-130, -119, 56, 56, 69, 69, 70, 70, 184, 197, 204, 204, 208, 208, 223, 223, 236, 242, 249, 249, 255, 255, "…", 825, 830, 871, 873, 894, 894], "ζ = 1/2": [-129, -120, 46, 47, 57, 57, 85, 85, 174, 179, 183, 183, 189, 202, 206, 207, "…", 840, 871, 875, 895, 897]}, "(0, 0, ζ)": {"ζ = 0": [-91, -81, 0, 0, 0, 46, 46, 56, 56, 75, 75, 101, 103, 103, 138, 142, 142, 145, 193, 193, 206, 208, 217, "…", 839, 858, 864, 880, 882], "ζ = 1/4*": [-90, -83, 18, 18, 33, 44, 44, 57, 57, 68, 68, 90, 111, 111, 137, 137, 139, 144, 197, 197, 206, 208, "…", 838, 859, 863, 881, 882], "ζ = 1/2": [-86, -86, 34, 34, 34, 34, 60, 60, 60, 60, 65, 65, 125, 125, 125, 125, 142, 142, 207, 207, 207, 207, 207, 207, 243, 243, 245, 245, 247, 247, 247, 247, 269, 269, 282, 282, 282, 282, 289, 289, 289, 289, 310, 310, 320, 320, 320, 320, "…", 800, 800, 813, 813, 836, 836, 861, 861, 881, 881]}}, "density_of_states": {"bin_width_cm-1": 50, "percent_of_modes": [1, 3, 1, 2, 5, 7, 10, 10, 9, 7, 7, 7, 7, 8, 5, 5, 3, 2], "percent_imaginary": 1.0}, "mean_frequency_cm-1": null, "zero_point_energy_meV_per_atom": null, "vibrational_entropy_J_per_K_mol_atoms": null, "isochoric_heat_capacity_J_per_K_mol_atoms": null}, "ground_state": {"method": "r²SCAN", "program": "our DFT code", "energy_above_hull_meV_per_atom": 6, "magnetic_order": "none"}, "notes_on_the_results": {"notes": ["There are imaginary modes at 4 of the 4 wavevectors that were calculated. The lowest calculated mode is 129i cm⁻¹ at M. It has 92% of its kinetic energy on Al, and moves the atoms mostly along c. Al moves furthest. So the crystal would distort at 0 K, unless zero-point motion prevents it. Heat can make such a structure stable, which harmonic phonons can't show.", "The sums over the modes don't count as values, since they need every mode to be real. With every imaginary mode, which is 1.0% of all, taken as a real one of the same size, the sums over the zone give a mean frequency of 477 cm⁻¹, a zero-point energy of 88.6 meV per atom, and at 298 K an entropy of 12.5 and a heat capacity of 16.2 J/(K·mol of atoms). The lowest gap in the spectrum runs from 840 to 857 cm⁻¹.", "The remaining notes are on the crystal's structure and ground state.", "The ground state's band edges weren't searched for again with spin–orbit coupling, so its gap with that may be too wide."]}, "run_times": {"this_property": ["Our DFT code, r²SCAN single point (64 atoms, 32 k-points): 22 s on 4 vCPUs (Intel Xeon).", "Our DFT code, r²SCAN single point, 100 runs: from 16 s (64 atoms, 32 k-points) to 64 s (128 atoms, 16 k-points) on 16 vCPUs, summing to 59 min.", "Our DFT code, r²SCAN DFPT permittivity and Born charges with their ground state (64 atoms, 32 k-points, further k-points of its own for the field's response): 34 s on 16 vCPUs (AMD EPYC).", "phonopy, phonon spectrum and thermal properties from given force constants (64 atoms): 47 s on 4 vCPUs (Intel Xeon).", "phonopy, phonon density of states from given force constants (64 atoms): 9 s on 4 vCPUs (Intel Xeon).", "phonopy, phonon dispersion from given force constants (64 atoms): 4 s on 4 vCPUs (Intel Xeon).", "Together these used 16 vCPU-hours."]}}